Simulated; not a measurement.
{"material": "amorphous Nb₂O₅", "defect": "Bi in place of Nb", "method": "These results are calculated by density functional theory, in the hybrid HSE06 unless a key names another functional. The film is modelled by 6 periodic cells, with no surface, which were chosen from 8 for a low energy and a wide gap. First the learned potential PET-MAD-S 1.6 quenched them from the melt at about 60 K/ps, with springs to keep hot anions from pairing. r²SCAN then aged each by keeping whichever of over 100 local disturbances lowered it, and r²SCAN+rVV10 relaxed it to zero stress. Plain r²SCAN then relaxed its atoms once more. Each site is a random Nb atom of a cell. The film only relaxes about the defect, and isn't melted or annealed with it, so an impurity that was there during growth may be bonded otherwise. Our plane-wave PAW DFT code relaxed each charge at fixed volume and spin, first in r²SCAN (500 eV) from distorted starts and from the neighbouring charges' structures, and then in HSE06 (450 eV) from the best of those, at Γ. Spin–orbit coupling and zero-point motion are left out. Charged cells have Kumagai and Oba's correction, and vertical levels that of Gake et al., both in our own code, with the film's dielectric constants from perturbation theory in r²SCAN, at Γ in one to three of its cells.", "known_error": "In our tests, mostly on vacancies, H and main-group guests in oxides and nitrides, a site's thermodynamic level in HSE06 moved by 0.05 eV in VASP at the same structures (root mean square), by 0.2 in a cell four times as large, and by 0.2 with 60% more starts, which moved a mean of six sites by 0.1. Most hardly moved, and a few by 1 eV or more. Those starts moved HSE06's vertical levels by 0.4 eV, and formation energies in both HSE06 and r²SCAN by 0.2, apart from two sites in Si₃N₄. Where we compared them, HSE06's gaps of such cells lay from about 1.5 eV under measured ones (SiO₂ and AlN) to about 1 over (Nb₂O₅), so whether a level near an edge is in a real film's gap isn't settled.", "check_against_measurements": "In HSE06, eleven vertical levels in amorphous oxides were 0.9 eV from measured absorption, photoemission and detrapping energies (root mean square), which misses our bar of 0.6, though an absorption also has the attraction that these leave out. The error in a change was 1.2 eV, against 2.1 for predicting none. HSE06's thermodynamic levels in two silicate glasses failed against redox potentials in melts: under 80% of pairs were in order, and changes were worse than predicting none. A melt compensates each charge and these cells don't, and the errors follow the defect's charge, by about 1 eV for each unit.", "warnings": ["Some of these results are doubtful; see the notes after them."], "definitions": "A level is the Fermi level at which two relaxed charges are equal in energy, whatever barrier lies between them. A vertical level keeps the atoms of its first charge, and has no attraction between electron and hole. Each method's edges are its own highest filled and lowest empty levels of the same cell with nothing added. They can be tail states, and they and the film's own traps can lie on the miscoordinated atoms that a fast quench leaves. U is the level at which a charge gains an electron less that at which it loses one. It is given only at sites where every carrier is on or beside the defect, and the spin on the Bi changes in both steps with no bond between anions made or broken, so its mean needn't be the difference of the mean levels. A carrier counts as spread if under about half of it lies in a sphere of 15 atoms' volume. So small a cell can't hold a shallow, hydrogen-like state. A state with no unpaired electron is spin-restricted. Each method has its own state of each charge, which is the lowest that it found, except that one with a spread carrier has to be 0.7 eV lower to count, and one with a carrier trapped elsewhere 0.5 eV. Charges that weren't tried can be lower, as the film itself can trap further carriers. A bond is any contact within 0.45 Å of the covalent radii's sum that no third atom bridges at over 80°. Formation energies have the Fermi level at the method's own valence edge, and exchange atoms with rhombohedral Bi and bcc Nb. They leave out what the glass itself gained, where undoing the defect shows a gain. If the Bi held all the change, its formal valence would be the charge plus 5. An atom's spin or share is that in its Voronoi cell.", "charges_tried": ["+1", "0", "−1", "−2", "−3"], "site": "4 of 6", "place_angstrom": [5.63, 8.73, 5.91], "bonds_of_the_Nb_that_was_there_in_r2scan": "O at 1.80, O at 1.87, O at 1.96, O at 2.01, O at 2.12, O at 2.62 Å", "the_host_cells_atoms_by_number_of_bonds_in_r2scan": {"Nb": {"5": 10, "6": 20}, "O": {"2": 56, "3": 18, "4": 1}}, "structure_before_relaxing_made_from_the_r2scan_host": {"lattice_angstrom": [[11.146, -0.055, -0.08], [-0.055, 11.798, -0.099], [-0.082, -0.099, 11.873]], "positions_angstrom": {"Nb1": [10.47, 2.58, 9.52], "Nb2": [3.68, 3.13, -0.03], "Nb3": [6.65, 0.6, 6.44], "Nb4": [0.26, 9.41, 7.47], "Nb5": [9.34, 5.57, 2.59], "Nb6": [10.39, 7.79, 9.98], "Nb7": [5.37, 7.51, 9.48], "Nb8": [9.34, 8.76, 0.7], "Nb9": [3.93, 10.33, 2.14], "Nb10": [6.55, 10.57, 11.23], "Nb11": [3.1, 10.38, 9.17], "Nb12": [10.72, 11.57, 2.55], "Nb13": [5.12, 1.11, 9.78], "Nb14": [1.64, 2.27, 4.47], "Nb15": [2.14, 8.48, 4.59], "Nb16": [8.11, 5.39, 8.42], "Nb17": [1.86, 1.75, 8.07], "Nb18": [5.87, 4.78, 1.79], "Nb19": [1.47, 5.82, 3.43], "Nb20": [4.78, 4.15, 8.22], "Nb21": [3.64, 6.84, 0.79], "Nb22": [1.7, 0.52, 11.79], "Nb23": [6.46, 5.13, 5.18], "Nb24": [0.69, 5.01, 11.75], "Nb25": [6.64, 7.96, 3.22], "Nb26": [9.17, 11.28, 8.78], "Nb27": [8.69, 2.43, 3.81], "Nb28": [9.97, 0.53, 5.99], "Nb29": [5.19, 1.92, 3.35], "O30": [2.79, 11.34, 1.15], "O31": [0.78, 3.27, 8.57], "O32": [10.88, 1.05, 7.68], "O33": [3.73, 1.15, 11.25], "O34": [7.71, 8.61, 1.93], "O35": [5.5, 10.5, 0.78], "O36": [5.22, 9.15, 3.36], "O37": [7.05, 2.05, 2.93], "O38": [9.3, 6.78, 8.54], "O39": [10.98, 8.51, 11.62], "O40": [3.54, 8.6, 1.35], "O41": [7.61, 10.67, 9.28], "O42": [3.34, 0.56, 8.66], "O43": [4.88, 2.85, 1.57], "O44": [8.71, 8.02, 10.79], "O45": [10.67, 11.26, 4.52], "O46": [3.74, 8.68, 8.97], "O47": [4.46, 7.05, 11.06], "O48": [5.46, 6.65, 2.04], "O49": [0.68, 8.82, 5.71], "O50": [0.25, 0.19, 0.81], "O51": [9.5, 3.63, 2.65], "O52": [5.95, 8.1, 7.56], "O53": [1.2, 4.05, 4.24], "O54": [2.27, 4.12, 11.06], "O55": [5.87, 1.33, 8.02], "O56": [7.53, 4.72, 1.22], "O57": [9.52, 0.96, 10.0], "O58": [4.6, 4.92, 0.31], "O59": [10.79, 3.33, 11.17], "O60": [5.64, 4.2, 3.63], "O61": [5.65, 6.83, 4.95], "O62": [2.4, 6.55, 4.9], "O63": [10.42, 2.09, 4.99], "O64": [6.57, 4.01, 8.55], "O65": [7.74, 6.12, 3.52], "O66": [3.76, 8.74, 5.72], "O67": [7.66, 5.62, 6.64], "O68": [9.22, 3.83, 8.86], "O69": [1.75, 1.43, 6.16], "O70": [8.4, 0.6, 7.42], "O71": [2.17, 2.29, 0.83], "O72": [9.35, 0.8, 2.59], "O73": [4.86, 10.95, 9.82], "O74": [3.19, 3.01, 7.8], "O75": [5.92, 10.69, 6.22], "O76": [4.64, 3.03, 10.05], "O77": [1.69, 10.52, 7.75], "O78": [6.51, 0.75, 10.94], "O79": [1.98, 6.66, 0.03], "O80": [2.07, 10.57, 10.63], "O81": [9.48, 6.91, 1.29], "O82": [2.92, 5.59, 2.27], "O83": [1.12, 1.07, 3.18], "O84": [2.67, 10.02, 3.59], "O85": [4.35, 5.82, 8.65], "O86": [4.84, 0.18, 3.02], "O87": [6.87, 6.36, 9.53], "O88": [1.31, 7.75, 3.05], "O89": [8.31, 10.37, 0.1], "O90": [0.3, 5.17, 1.65], "O91": [8.21, 0.77, 5.09], "O92": [1.15, 1.26, 10.05], "O93": [5.22, 4.37, 6.32], "O94": [7.29, 8.69, 4.86], "O95": [10.28, 9.82, 2.03], "O96": [6.2, 8.87, 10.42], "O97": [3.42, 2.43, 4.03], "O98": [10.58, 6.01, 3.82], "O99": [10.81, 5.98, 10.52], "O100": [10.35, 9.77, 9.21], "O101": [9.87, 10.46, 6.92], "O102": [5.71, 1.64, 5.25], "O103": [7.9, 3.68, 4.92], "O104": [0.57, 7.92, 8.5], "Bi105": [5.63, 8.73, 5.91]}}, "gap_in_hse06_ev": 4.3, "gap_in_r2scan_ev": 3.21, "levels": [{"charges": "+1/0", "above_valence_edge_in_hse06_ev": 1.67, "below_conduction_edge_in_hse06_ev": 2.63, "above_valence_edge_in_r2scan_ev": 0.79, "notes_on_hse06": ["Here the spin changes on the atoms beside the Bi, and hardly on the Bi itself."]}, {"charges": "0/−1", "above_valence_edge_in_hse06_ev": 2.02, "below_conduction_edge_in_hse06_ev": 2.28, "above_valence_edge_in_r2scan_ev": 1.18, "notes_on_hse06": ["Here neither charge is the lowest anywhere in the gap.", "Here the spin changes on the atoms beside the Bi, and hardly on the Bi itself."]}, {"charges": "−1/−2", "above_valence_edge_in_hse06_ev": 1.24, "below_conduction_edge_in_hse06_ev": 3.06, "above_valence_edge_in_r2scan_ev": 0.58, "notes_on_hse06": ["Here the spin changes on the atoms beside the Bi, and hardly on the Bi itself."]}, {"charges": "−2/−3", "above_valence_edge_in_hse06_ev": 3.97, "below_conduction_edge_in_hse06_ev": 0.33, "above_valence_edge_in_r2scan_ev": 3.27}, {"charges": "0/−2", "above_valence_edge_in_hse06_ev": 1.63, "below_conduction_edge_in_hse06_ev": 2.67, "above_valence_edge_in_r2scan_ev": 0.88}, {"charges": "+1/−2", "above_valence_edge_in_hse06_ev": 1.64, "below_conduction_edge_in_hse06_ev": 2.66, "above_valence_edge_in_r2scan_ev": 0.85}], "vertical_levels": [{"from_charge": "−1", "to_charge": "−2", "above_valence_edge_in_hse06_ev": 3.16, "below_conduction_edge_in_hse06_ev": 1.14}, {"from_charge": "−2", "to_charge": "−1", "above_valence_edge_in_hse06_ev": -0.05, "below_conduction_edge_in_hse06_ev": 4.35, "notes_on_hse06": ["Here it lies within the valence band."]}, {"from_charge": "−3", "to_charge": "−2", "above_valence_edge_in_hse06_ev": 2.61, "below_conduction_edge_in_hse06_ev": 1.69}], "states_in_hse06": [{"charge": "+1", "unpaired_electrons": 1, "carriers": "on or beside the defect", "lowest_of_the_charges_tried_at_fermi_levels": "below 1.64 eV", "formation_energy_in_r2scan_ev": 6.92, "correction_included_in_hse06_ev": 0.13, "bonds_of_the_added_Bi": "O at 2.21, O at 2.22, O at 2.26, O at 2.42, O at 2.51 Å", "new_bonds_between_anions": ["O52–O94 at 1.31 Å"], "atoms_with_most_spin": [{"atom": "O52", "spin": 0.61, "from_the_added_atom_angstrom": 2.5, "bonds": "O at 1.31 Å"}, {"atom": "O94", "spin": 0.41, "from_the_added_atom_angstrom": 2.2, "bonds": "O at 1.31, Bi at 2.21 Å"}], "other_minima": [{"uncorrected_energy_over_this_in_hse06_ev": 0.22, "unpaired_electrons": 1, "carriers": "some trapped elsewhere in the film"}, {"uncorrected_energy_over_this_in_hse06_ev": 0.74, "unpaired_electrons": 1, "carriers": "some trapped elsewhere in the film"}, {"uncorrected_energy_over_this_in_hse06_ev": 0.84, "unpaired_electrons": 1, "carriers": "some trapped elsewhere in the film"}, {"uncorrected_energy_over_this_in_hse06_ev": 1.37, "unpaired_electrons": 1}], "unpaired_electrons_tried_in_either_method": [1], "starts": {"HSE06": 5, "r²SCAN": 28}, "largest_force_ev_per_angstrom": 0.02, "relaxed_positions_of_atoms_that_moved_over_0.15_angstrom": {"Nb3": [6.56, 0.82, 6.5], "Nb4": [0.3, 9.49, 7.29], "Nb5": [9.6, 5.54, 2.41], "Nb6": [10.42, 7.78, 9.75], "Nb7": [5.1, 7.43, 9.49], "Nb8": [9.51, 8.44, 0.59], "Nb9": [4.27, 10.35, 2.01], "Nb10": [6.68, 10.4, 11.08], "Nb11": [3.25, 10.43, 9.01], "Nb12": [10.75, 11.41, 2.47], "Nb14": [1.23, 2.38, 4.58], "Nb15": [1.74, 8.94, 3.99], "Nb16": [8.0, 5.4, 8.28], "Nb18": [6.11, 4.33, 1.71], "Nb19": [1.53, 5.96, 3.61], "Nb21": [3.69, 6.72, 0.93], "Nb22": [1.8, 0.41, 11.76], "Nb23": [6.54, 4.78, 5.07], "Nb24": [0.54, 5.16, 11.87], "Nb25": [6.82, 7.34, 2.94], "Nb26": [9.35, 11.38, 8.78], "Nb27": [8.56, 2.29, 3.5], "Nb28": [9.83, 0.64, 5.99], "Nb29": [4.85, 1.96, 3.46], "O30": [2.92, 11.14, 1.18], "O32": [10.79, 1.12, 7.82], "O34": [8.57, 7.54, 2.25], "O36": [6.07, 9.01, 3.2], "O37": [6.95, 2.46, 2.66], "O38": [9.3, 6.65, 8.65], "O40": [3.86, 8.47, 1.49], "O41": [7.86, 10.63, 9.46], "O43": [4.78, 2.67, 1.58], "O44": [8.78, 7.85, 10.76], "O45": [10.38, 11.43, 4.53], "O46": [3.98, 8.7, 8.58], "O47": [4.43, 6.83, 11.06], "O48": [5.73, 6.46, 1.75], "O49": [0.6, 9.07, 5.52], "O50": [0.37, 0.04, 0.85], "O52": [7.49, 8.74, 6.77], "O53": [1.33, 4.24, 4.45], "O54": [2.12, 4.12, 11.34], "O55": [5.82, 1.61, 8.07], "O56": [7.32, 4.22, 0.53], "O58": [4.49, 4.78, 0.58], "O59": [10.65, 3.61, 11.08], "O60": [5.38, 4.1, 3.74], "O61": [6.28, 6.76, 4.67], "O62": [2.22, 7.08, 4.86], "O63": [10.44, 2.24, 5.16], "O64": [6.53, 4.22, 8.85], "O65": [7.61, 5.34, 3.02], "O66": [3.56, 9.55, 3.92], "O67": [7.83, 5.52, 6.53], "O68": [9.16, 3.77, 8.68], "O71": [2.21, 2.08, 0.84], "O73": [5.02, 10.96, 9.59], "O75": [5.69, 11.04, 6.23], "O77": [1.85, 10.42, 7.64], "O79": [2.0, 6.65, 0.3], "O80": [2.32, 10.48, 10.52], "O81": [10.03, 6.37, 0.71], "O82": [3.06, 5.81, 2.58], "O83": [0.74, 1.45, 3.17], "O84": [1.15, 10.53, 3.24], "O85": [4.17, 5.75, 8.64], "O87": [6.65, 6.78, 8.78], "O88": [1.1, 7.79, 2.74], "O89": [8.13, 9.9, 0.22], "O90": [0.48, 5.02, 1.87], "O91": [8.11, 0.96, 5.1], "O93": [5.33, 4.38, 6.44], "O94": [7.62, 9.16, 5.54], "O95": [10.0, 9.84, 1.91], "O96": [6.04, 8.79, 10.46], "O97": [3.17, 2.23, 4.02], "O99": [11.29, 6.23, 10.29], "O100": [10.49, 9.83, 9.17], "O101": [9.98, 10.63, 6.93], "O102": [5.65, 1.8, 5.2], "O103": [7.83, 3.51, 4.96], "O104": [0.39, 7.89, 8.16], "Bi105": [5.42, 9.02, 5.36]}}, {"charge": "0", "unpaired_electrons": 0, "formation_energy_in_r2scan_ev": 7.71, "bonds_of_the_added_Bi": "O at 2.06, O at 2.20, O at 2.20, O at 2.59 Å", "new_bonds_between_anions": ["O61–O94 at 1.46 Å"], "unpaired_electrons_tried_in_either_method": [0], "starts": {"HSE06": 1, "r²SCAN": 30}, "largest_force_ev_per_angstrom": 0.049, "relaxed_positions_of_atoms_that_moved_over_0.15_angstrom": {"Nb4": [0.41, 9.71, 7.4], "Nb5": [9.38, 5.57, 2.39], "Nb6": [10.43, 7.73, 9.7], "Nb7": [5.57, 7.15, 9.55], "Nb8": [9.49, 8.42, 0.53], "Nb9": [4.26, 10.36, 1.96], "Nb10": [6.67, 10.39, 11.07], "Nb11": [3.17, 10.64, 9.05], "Nb12": [10.76, 11.36, 2.46], "Nb14": [1.27, 2.41, 4.5], "Nb15": [1.8, 8.93, 3.98], "Nb16": [8.14, 5.18, 8.42], "Nb18": [5.91, 4.64, 1.89], "Nb19": [1.45, 5.99, 3.5], "Nb20": [4.79, 4.01, 8.09], "Nb23": [6.74, 4.81, 5.14], "Nb24": [0.53, 5.17, 11.9], "Nb25": [6.74, 7.68, 3.07], "Nb26": [9.31, 11.35, 8.79], "Nb27": [8.57, 2.18, 3.53], "Nb28": [9.82, 0.61, 5.97], "Nb29": [4.89, 1.97, 3.48], "O30": [2.87, 11.19, 1.17], "O32": [10.73, 1.09, 7.78], "O34": [8.38, 7.57, 2.12], "O35": [5.46, 10.68, 0.58], "O36": [6.03, 9.26, 2.75], "O37": [6.9, 2.14, 2.87], "O40": [3.75, 8.54, 1.35], "O41": [7.78, 10.64, 9.39], "O42": [3.44, 0.7, 8.66], "O44": [8.78, 7.94, 10.67], "O45": [10.35, 11.37, 4.51], "O46": [3.41, 9.18, 7.95], "O47": [4.23, 7.05, 10.91], "O49": [1.02, 9.33, 5.71], "O50": [0.34, 0.07, 0.84], "O51": [9.35, 3.68, 2.75], "O52": [5.81, 7.9, 7.87], "O53": [1.2, 4.27, 4.39], "O54": [2.16, 4.14, 11.36], "O56": [7.44, 4.58, 1.07], "O59": [10.75, 3.5, 11.15], "O60": [5.48, 4.09, 3.74], "O61": [5.84, 6.91, 4.82], "O62": [2.16, 7.08, 4.81], "O63": [10.35, 2.18, 5.09], "O65": [7.56, 5.61, 3.45], "O66": [3.53, 9.52, 3.76], "O68": [9.32, 3.74, 8.77], "O69": [1.61, 1.48, 6.16], "O70": [8.3, 0.48, 7.42], "O71": [2.25, 2.12, 0.85], "O73": [4.96, 10.95, 9.64], "O75": [5.81, 10.77, 6.43], "O77": [1.53, 11.12, 7.91], "O79": [1.91, 6.67, 0.26], "O80": [2.22, 10.53, 10.57], "O81": [9.96, 6.4, 0.7], "O82": [2.94, 5.79, 2.47], "O83": [0.73, 1.44, 3.14], "O84": [1.13, 10.52, 3.24], "O85": [4.42, 5.65, 8.7], "O87": [7.01, 6.08, 9.79], "O88": [1.04, 7.81, 2.72], "O89": [8.13, 9.95, 0.22], "O90": [0.36, 4.99, 1.84], "O94": [6.9, 7.89, 5.05], "O95": [10.01, 9.8, 1.88], "O96": [6.13, 8.72, 10.49], "O97": [3.17, 2.34, 4.01], "O98": [10.39, 6.16, 3.7], "O99": [11.15, 6.11, 10.26], "O102": [5.55, 1.61, 5.26], "O103": [7.82, 3.41, 5.07], "O104": [0.51, 8.07, 8.25], "Bi105": [4.83, 8.81, 6.31]}}, {"charge": "−1", "unpaired_electrons": 1, "carriers": "on or beside the defect", "formation_energy_in_r2scan_ev": 8.89, "correction_included_in_hse06_ev": -0.08, "bonds_of_the_added_Bi": "O at 2.04, O at 2.17, O at 2.26, O at 2.31 Å", "atoms_with_most_spin": [{"atom": "O94", "spin": 0.63, "from_the_added_atom_angstrom": 2.2, "bonds": "Nb at 2.03, Bi at 2.17 Å"}, {"atom": "O61", "spin": 0.42, "from_the_added_atom_angstrom": 2.3, "bonds": "Nb at 2.06, Nb at 2.17, Bi at 2.31 Å"}], "other_minima": [{"uncorrected_energy_over_this_in_hse06_ev": 0.09, "unpaired_electrons": 1}, {"uncorrected_energy_over_this_in_hse06_ev": 1.92, "unpaired_electrons": 1, "carriers": "some trapped elsewhere in the film"}], "unpaired_electrons_tried_in_either_method": [1], "starts": {"HSE06": 3, "r²SCAN": 31}, "largest_force_ev_per_angstrom": 0.044, "relaxed_positions_of_atoms_that_moved_over_0.15_angstrom": {"Nb1": [10.53, 2.65, 9.65], "Nb4": [0.28, 9.49, 7.26], "Nb5": [9.47, 5.61, 2.43], "Nb6": [10.37, 7.75, 9.71], "Nb7": [5.38, 7.39, 9.34], "Nb8": [9.48, 8.47, 0.55], "Nb9": [4.27, 10.36, 1.97], "Nb10": [6.65, 10.45, 11.02], "Nb12": [10.79, 11.39, 2.47], "Nb14": [1.37, 2.39, 4.54], "Nb15": [1.8, 8.89, 3.93], "Nb16": [8.02, 5.24, 8.45], "Nb18": [6.0, 4.59, 1.85], "Nb19": [1.55, 5.94, 3.49], "Nb21": [3.79, 6.81, 0.76], "Nb23": [6.68, 4.86, 5.12], "Nb24": [0.57, 5.26, 11.92], "Nb25": [6.8, 7.64, 3.1], "Nb26": [9.36, 11.35, 8.77], "Nb27": [8.61, 2.26, 3.55], "Nb29": [4.97, 1.97, 3.44], "O30": [2.9, 11.22, 1.21], "O34": [8.45, 7.58, 2.15], "O35": [5.48, 10.66, 0.54], "O36": [6.0, 9.17, 2.7], "O37": [6.98, 2.22, 2.81], "O40": [3.78, 8.54, 1.33], "O41": [7.82, 10.67, 9.34], "O44": [8.74, 7.88, 10.7], "O45": [10.43, 11.41, 4.53], "O47": [4.34, 7.0, 10.96], "O48": [5.6, 6.56, 1.93], "O49": [0.7, 9.11, 5.52], "O51": [9.45, 3.72, 2.76], "O52": [5.95, 7.93, 7.63], "O53": [1.32, 4.26, 4.42], "O54": [2.17, 4.16, 11.36], "O56": [7.49, 4.52, 0.97], "O59": [10.75, 3.56, 11.21], "O60": [5.49, 4.07, 3.72], "O61": [5.81, 6.8, 4.69], "O62": [2.25, 7.09, 4.77], "O63": [10.48, 2.24, 5.16], "O65": [7.59, 5.58, 3.37], "O66": [3.53, 9.57, 3.74], "O71": [2.27, 2.16, 0.89], "O73": [4.92, 10.96, 9.61], "O75": [6.13, 10.81, 6.3], "O79": [1.98, 6.67, 0.26], "O81": [10.03, 6.43, 0.72], "O82": [3.02, 5.74, 2.47], "O83": [0.8, 1.43, 3.18], "O84": [1.13, 10.5, 3.21], "O88": [1.12, 7.77, 2.66], "O89": [8.14, 9.98, 0.15], "O90": [0.42, 5.03, 1.88], "O94": [7.26, 8.33, 4.94], "O95": [9.98, 9.85, 1.88], "O97": [3.25, 2.29, 4.0], "O98": [10.46, 6.18, 3.75], "O99": [11.18, 6.17, 10.28], "O103": [7.84, 3.49, 5.04], "O104": [0.33, 7.88, 8.1], "Bi105": [5.34, 8.74, 5.85]}}, {"charge": "−2", "unpaired_electrons": 0, "carriers": "on or beside the defect", "lowest_of_the_charges_tried_at_fermi_levels": "above 1.64 eV and below 3.97 eV", "formation_energy_in_r2scan_ev": 9.48, "correction_included_in_hse06_ev": -0.1, "bonds_of_the_added_Bi": "O at 2.06, O at 2.12, O at 2.31, O at 2.33 Å", "other_minima": [{"uncorrected_energy_over_this_in_hse06_ev": 0.2, "unpaired_electrons": 0}], "unpaired_electrons_tried_in_either_method": [0, 2], "starts": {"HSE06": 2, "r²SCAN": 38}, "largest_force_ev_per_angstrom": 0.013, "relaxed_positions_of_atoms_that_moved_over_0.15_angstrom": {"Nb1": [10.52, 2.67, 9.64], "Nb3": [6.66, 0.76, 6.5], "Nb4": [0.28, 9.52, 7.26], "Nb5": [9.45, 5.65, 2.43], "Nb6": [10.37, 7.77, 9.72], "Nb7": [5.41, 7.42, 9.31], "Nb8": [9.46, 8.5, 0.56], "Nb9": [4.27, 10.35, 1.98], "Nb10": [6.64, 10.47, 11.02], "Nb12": [10.76, 11.44, 2.48], "Nb14": [1.36, 2.41, 4.56], "Nb15": [1.78, 8.92, 3.93], "Nb19": [1.55, 5.97, 3.49], "Nb21": [3.83, 6.86, 0.76], "Nb23": [6.55, 4.94, 5.1], "Nb24": [0.57, 5.27, 11.93], "Nb25": [6.86, 7.71, 3.22], "Nb26": [9.35, 11.39, 8.77], "Nb27": [8.54, 2.34, 3.57], "Nb28": [9.92, 0.7, 6.0], "Nb29": [4.94, 1.97, 3.43], "O30": [2.9, 11.23, 1.2], "O34": [8.47, 7.62, 2.14], "O35": [5.47, 10.67, 0.53], "O36": [5.91, 9.12, 2.62], "O37": [6.95, 2.17, 2.78], "O41": [7.82, 10.7, 9.34], "O45": [10.43, 11.46, 4.55], "O48": [5.57, 6.59, 1.89], "O49": [0.69, 9.13, 5.53], "O51": [9.4, 3.75, 2.69], "O52": [6.03, 7.93, 7.62], "O53": [1.33, 4.28, 4.43], "O54": [2.12, 4.11, 11.33], "O55": [5.76, 1.51, 8.02], "O56": [7.4, 4.5, 0.93], "O59": [10.71, 3.58, 11.2], "O60": [5.48, 4.06, 3.69], "O61": [5.77, 6.7, 4.67], "O62": [2.22, 7.12, 4.78], "O63": [10.49, 2.29, 5.19], "O65": [7.57, 5.65, 3.32], "O66": [3.51, 9.59, 3.75], "O71": [2.25, 2.15, 0.9], "O73": [4.93, 10.98, 9.61], "O75": [6.08, 10.88, 6.35], "O79": [2.02, 6.61, 0.24], "O81": [10.02, 6.44, 0.72], "O82": [3.03, 5.78, 2.49], "O83": [0.79, 1.46, 3.2], "O84": [1.1, 10.52, 3.23], "O88": [1.11, 7.79, 2.66], "O89": [8.14, 10.01, 0.14], "O90": [0.45, 5.05, 1.88], "O91": [8.18, 0.98, 5.12], "O95": [9.96, 9.89, 1.88], "O97": [3.24, 2.3, 4.02], "O98": [10.46, 6.19, 3.75], "O99": [11.18, 6.21, 10.27], "O104": [0.33, 7.91, 8.11], "Bi105": [5.47, 8.73, 5.8]}}, {"charge": "−3", "unpaired_electrons": 1, "carriers": "on or beside the defect", "lowest_of_the_charges_tried_at_fermi_levels": "above 3.97 eV", "formation_energy_in_r2scan_ev": 12.75, "correction_included_in_hse06_ev": -0.12, "bonds_of_the_added_Bi": "O at 2.11, O at 2.28, O at 2.44 Å", "atoms_with_most_spin": [{"atom": "Bi105", "spin": 0.57}], "unpaired_electrons_tried_in_either_method": [1], "starts": {"HSE06": 1, "r²SCAN": 46}, "largest_force_ev_per_angstrom": 0.022, "relaxed_positions_of_atoms_that_moved_over_0.15_angstrom": {"Nb1": [10.66, 2.64, 9.64], "Nb4": [0.27, 9.48, 7.22], "Nb5": [9.5, 5.59, 2.34], "Nb6": [10.39, 7.78, 9.71], "Nb7": [5.43, 7.39, 9.36], "Nb8": [9.44, 8.46, 0.55], "Nb9": [4.69, 10.17, 2.19], "Nb10": [6.68, 10.48, 11.0], "Nb12": [10.79, 11.33, 2.48], "Nb14": [1.41, 2.35, 4.52], "Nb15": [1.86, 8.86, 3.92], "Nb16": [8.08, 5.21, 8.52], "Nb21": [3.89, 6.84, 0.84], "Nb22": [2.09, 0.24, 12.2], "Nb23": [6.74, 4.9, 5.15], "Nb24": [0.62, 5.31, 11.89], "Nb25": [7.22, 7.72, 3.55], "Nb26": [9.38, 11.35, 8.72], "Nb27": [8.63, 2.25, 3.57], "Nb29": [5.02, 1.98, 3.42], "O30": [3.02, 11.21, 1.43], "O31": [0.61, 3.31, 8.31], "O32": [10.93, 0.81, 7.65], "O34": [8.46, 7.46, 1.99], "O35": [5.54, 10.67, 0.6], "O36": [6.16, 9.25, 2.87], "O40": [3.84, 8.6, 1.43], "O41": [7.85, 10.68, 9.35], "O44": [8.75, 7.91, 10.69], "O45": [10.45, 11.3, 4.52], "O48": [5.56, 6.53, 1.98], "O49": [0.77, 9.09, 5.51], "O50": [0.42, 0.01, 0.91], "O52": [5.96, 7.94, 7.69], "O53": [1.28, 4.21, 4.41], "O54": [2.17, 4.12, 11.3], "O55": [5.78, 1.53, 8.02], "O59": [10.8, 3.6, 11.17], "O61": [5.99, 6.8, 4.84], "O62": [2.23, 7.02, 4.79], "O65": [7.82, 5.73, 3.61], "O66": [3.63, 9.5, 3.87], "O67": [7.74, 5.46, 6.73], "O71": [2.31, 2.14, 0.95], "O73": [4.92, 10.95, 9.64], "O75": [5.89, 10.93, 6.37], "O77": [1.8, 10.41, 7.72], "O79": [2.08, 6.63, 0.28], "O81": [10.1, 6.4, 0.64], "O82": [3.03, 5.68, 2.48], "O83": [0.85, 1.32, 3.2], "O84": [1.17, 10.42, 3.2], "O86": [4.98, 0.17, 3.09], "O87": [6.85, 6.24, 9.67], "O88": [1.23, 7.75, 2.63], "O89": [8.17, 10.03, 0.14], "O90": [0.45, 4.98, 1.83], "O92": [1.15, 1.52, 9.92], "O94": [8.28, 8.49, 4.64], "O95": [9.96, 9.79, 1.91], "O97": [3.28, 2.33, 3.94], "O98": [10.53, 6.19, 3.65], "O99": [11.28, 6.23, 10.23], "O100": [10.51, 9.84, 9.17], "O103": [7.87, 3.47, 5.01], "O104": [0.29, 7.88, 8.06], "Bi105": [5.16, 8.65, 5.87]}}], "notes_on_the_results": {"warnings": ["A later check found that this learned potential's quench tends to leave Nb₂O₅ too open. We haven't tested how that affects the defects."]}}